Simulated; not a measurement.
{"formula": "HgSb2S4", "space_group": "C2/m", "property": "electric field gradients and quadrupole couplings", "method": {"name": "r²SCAN+rVV10", "program": "dft", "known_error": "These runs use's own PAW data, which differ from the ground state's."}, "notes": ["The gradients are for atoms at rest. Vzz is the tensor's principal value of largest size. A coupling is the size of eQVzz/h, for the isotope's tabulated quadrupole moment Q (Stone, IAEA, INDC(NDS)-0833, 2021). A site's number counts its element's sites in the structure's order.", "Spin–orbit coupling is left out, which can move the gradients at and beside Hg and Sb. In our tests it moved some heavy elements' by next to nothing, and Bi's in Bi₂Se₃ by over half.", "The remaining notes are on the crystal's structure and ground state.", "The gap in r²SCAN+rVV10 is typically 20 to 30% too narrow, by our tests."], "values": {"sites": {"Hg1": {"Vzz_1e21_V_per_m2": -63.5, "asymmetry": 0.11, "Vzz_axis": "along c (towards a neighbouring S)", "isotope": "201Hg", "quadrupole_coupling_size_MHz": 594, "highest_NQR_line_MHz": 297}, "Hg2": {"Vzz_1e21_V_per_m2": -65.0, "asymmetry": 0.1, "Vzz_axis": "towards a neighbouring S", "isotope": "201Hg", "quadrupole_coupling_size_MHz": 608, "highest_NQR_line_MHz": 304}, "Sb1": {"Vzz_1e21_V_per_m2": -19.6, "asymmetry": 0.09, "isotope": "121Sb", "quadrupole_coupling_size_MHz": 257, "highest_NQR_line_MHz": 77.0}, "Sb2": {"Vzz_1e21_V_per_m2": -22.1, "asymmetry": 0.03, "isotope": "121Sb", "quadrupole_coupling_size_MHz": 290, "highest_NQR_line_MHz": 86.9}, "S1": {"Vzz_1e21_V_per_m2": 7.71, "asymmetry": 0.33, "isotope": "33S", "quadrupole_coupling_size_MHz": 12.9, "highest_NQR_line_MHz": 6.59}, "S2": {"Vzz_1e21_V_per_m2": 8.21, "asymmetry": 0.37, "isotope": "33S", "quadrupole_coupling_size_MHz": 13.8, "highest_NQR_line_MHz": 7.05}, "S3": {"Vzz_1e21_V_per_m2": 8.17, "asymmetry": 0.06, "isotope": "33S", "quadrupole_coupling_size_MHz": 13.7, "highest_NQR_line_MHz": 6.86}, "S4": {"Vzz_1e21_V_per_m2": 7.58, "asymmetry": 0.06, "isotope": "33S", "quadrupole_coupling_size_MHz": 12.7, "highest_NQR_line_MHz": 6.37}}}, "structure": {"cell": {"a": 14.534, "b": 3.938, "c": 13.705, "beta": 116.98}, "sites": [["Hg", "2a", 0, 0, 0], ["Hg", "2c", 0, 0, 0.5], ["Sb", "4i", 0.2315, 0, 0.3698], ["Sb", "4i", 0.3462, 0, 0.1307], ["S", "4i", 0.0115, 0, 0.8332], ["S", "4i", 0.1543, 0, 0.6645], ["S", "4i", 0.3071, 0, 0.9354], ["S", "4i", 0.3624, 0, 0.565]], "relaxed_in": "r²SCAN+rVV10", "starting_structure": "a calculated one from the Open Quantum Materials Database"}, "ground_state": {"method": "r²SCAN+rVV10", "program": "dft", "energy_above_hull_meV_per_atom": 2, "magnetic_order": "none"}, "notes_on_the_results": {"notes": ["We haven't compared a gradient at Hg1 and Hg2 with measurement, so the known error doesn't cover it."]}, "run_times": {"this_property": ["r²SCAN+rVV10 single point with electric field gradients (14 atoms, 135 k-points): 62 s on 4 vCPUs (Intel Xeon)."]}}